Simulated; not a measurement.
{"formula": "Sr2Ga2F10·H2O", "space_group": "Cmce", "property": "relaxed structure and formation energy", "method": {"name": "r²SCAN", "program": "dft", "known_error": "On oxides and halides in our tests, it missed measured formation enthalpies by 0.07 eV per atom and volumes by 1% on average. Its competing phases and elements may have used any of our builds. Put on one zero, their energies agreed within 0.13 meV per atom in nine of ten, but about one magnetic run in fifty ended in another state."}, "notes": ["The hull is built from a list of measured and predicted phases of these elements, in the same method. Most of those were relaxed by a learned potential and then loosely by DFT, which in a few left the potential's cell as it was.", "A label such as Sr1 counts that element's sites, in the structure's order.", "Our list of phases has no other structure of this formula, so none was compared.", "The gap of a halide in r²SCAN is typically 25 to 35% too narrow, by our tests."], "structure": {"cell": {"a": 7.782, "b": 19.568, "c": 10.713}, "sites": [["Sr", "8e", 0.25, 0.22, 0.25], ["Sr", "8f", 0, 0.1186, 0.5468], ["Ga", "8e", 0.25, 0.0341, 0.25], ["Ga", "8f", 0, 0.182, 0.9356], ["O", "8f", 0, 0.0843, 0.9545], ["H", "16g", 0.1031, 0.0608, 0.9229], ["F", "8f", 0, 0.0295, 0.2134], ["F", "8f", 0, 0.1797, 0.7546], ["F", "8f", 0, 0.1995, 0.1084], ["F", "8f", 0, 0.2198, 0.4003], ["F", "16g", 0.2024, 0.1038, 0.3643], ["F", "16g", 0.2131, 0.0332, 0.6277], ["F", "16g", 0.2385, 0.1876, 0.9229]], "relaxed_in": "r²SCAN", "before_relaxation": {"source": "a measured one from the Crystallography Open Database", "space_group": "Cmce", "cell": {"a": 7.792, "b": 19.65, "c": 10.687}, "sites": [["Sr", "8e", 0.25, 0.2193, 0.25], ["Sr", "8f", 0, 0.1189, 0.548], ["Ga", "8e", 0.25, 0.0332, 0.25], ["Ga", "8f", 0, 0.1823, 0.9342], ["O", "8f", 0, 0.0797, 0.9699], ["H", "16g", 0.098, 0.0527, 0.917], ["F", "8f", 0, 0.0317, 0.205], ["F", "8f", 0, 0.1808, 0.7559], ["F", "8f", 0, 0.1971, 0.1062], ["F", "8f", 0, 0.2225, 0.3945], ["F", "16g", 0.1995, 0.1001, 0.3673], ["F", "16g", 0.205, 0.0348, 0.6272], ["F", "16g", 0.2317, 0.1886, 0.9238]]}}, "values": {"formation_energy_eV_per_atom": -3.091, "energy_above_hull_meV_per_atom": 0, "cohesive_energy_eV_per_atom": 4.59, "band_gap_eV": 6.74, "gap_is_direct": true, "least_direct_gap_eV": 6.74, "density_g_per_cm3": 4.26, "volume_Å3_per_atom": 11.99, "magnetic_order": "none", "dimensions_of_bonding": 3, "is_polar": false, "nearest_neighbours_Å": {"O–H": 0.99, "H–F": 1.62, "Ga–F": 1.86, "Sr–F": 2.46}, "neighbours": {"Sr1": "10 F at 2.50 to 2.76 Å", "Sr2": "8 F (2 at 2.46, 2 at 2.51 and 4 at 2.53 Å)", "Ga1": "6 F (2 at 1.87, 2 at 1.88 and 2 at 1.99 Å) [GaF₆ octahedron, angles 86 to 96°]", "Ga2": "5 F at 1.86 to 1.96 Å and 1 O at 1.92 Å [GaF₅O octahedron, angles 80 to 95°]", "O": "2 H at 0.99 Å (109° apart) and 1 Ga at 1.92 Å", "H": "1 O at 0.99 Å, facing 1 F at 1.62 Å (O–H···F 171°)", "F1": "2 Ga at 1.99 Å (157° apart)", "F2 and F4": "1 Ga at 1.94 to 1.96 Å and 3 Sr at 2.53 to 2.76 Å", "F3, F5 and F7": "1 Ga at 1.86 to 1.88 Å and 2 Sr at 2.46 to 2.61 Å", "F6": "1 H at 1.62 Å (bonded to another atom), 1 Ga at 1.88 Å and 1 Sr at 2.51 Å"}, "shortest_distances_of_other_pairs_Å": {"Sr–Ga": 3.38, "Sr–Sr": 3.89, "Ga–Ga": 3.89}, "lowest_mixture_of_other_formulas": [{"formula": "SrGaF5", "space_group": "P2_1/c", "share_of_atoms": 0.595, "formation_energy_eV_per_atom": -3.512, "structure_is_by_analogy": true}, {"formula": "GaF3·3H2O", "space_group": "R3m", "share_of_atoms": 0.255, "formation_energy_eV_per_atom": -1.64, "structure_is_by_analogy": true}, {"formula": "Sr5Ga2F16", "space_group": "Ccce", "share_of_atoms": 0.15, "formation_energy_eV_per_atom": -3.792, "structure_is_by_analogy": true}], "energy_above_that_mixture_meV_per_atom": -14}, "measured": ["Measured at 295 K: a = 7.792 Å, b = 19.650 Å and c = 10.687 Å (Personal communication to COD, 2016; COD 3500052). The relaxed volume is 0.3% smaller. In the measured cell, the relaxed fractional coordinates put every atom within 0.19 Å of its measured place. One Ga atom's nearest O in the measured crystal lies at 2.05 Å, and in the relaxed one those two lie 1.92 Å apart. Either the calculation or the measurement may be at fault, since published coordinates are often much less sure than the cell.", "Measured: volume 12.03 Å³/atom (295 K, diffraction)."], "notes_on_the_results": {"notes": ["DFT reaches this structure both by itself and after a learned potential has taken the relaxation's first steps. No distortion of lower symmetry was looked for, except any that an order of spins or orbitals brings, so the crystal may be unstable against one.", "Through its 10 F, Sr1 shares faces with 2 Sr and 2 Ga, edges with 4 Sr and 1 Ga, and corners with 2 Ga. Through its 8 F, Sr2 shares edges with 4 Sr, and corners with 8 Ga. Through its 6 F, Ga1 shares an edge with 1 Sr, and corners with 4 Sr and 2 Ga (Ga–F–Ga 157°). Through its 1 O and 5 F, Ga2 shares faces with 2 Sr, and corners with 6 Sr.", "The formation energy is relative to fcc Sr (ferromagnetic in r²SCAN, unlike the real metal; the moments lower that metal by about 8 meV per Sr atom), α-Ga, O₂ molecules, H₂ molecules and F₂ molecules.", "The relaxed crystal is itself among the listed phases, and the Materials Project or the COD lists a sample in its space group.", "No moments survive from a start with parallel spins.", "The band gap is direct, at Γ."]}, "run_times": {"relaxation_and_ground_state": ["The learned potential PET-MAD, first guess at the structure, which DFT may not use (68 atoms): 16 s on 4 vCPUs (AMD EPYC).", "r²SCAN single point (68 atoms, 3×3×3 k-mesh, spin-polarised): 25 s on 16 vCPUs (Intel Xeon).", "r²SCAN single point, 2 runs (68 atoms): 86 s (48 k-points) and 87 s (3×3×3 k-mesh, spin-polarised) on 4 vCPUs (Intel Xeon).", "r²SCAN relaxation, 2 runs (68 atoms): 19 s (10 k-points, 7 steps) and 22 s (3×3×3 k-mesh, 6 steps) on 16 vCPUs (AMD EPYC).", "r²SCAN single point with band energies (68 atoms, 3×3×3 k-mesh, bands at 35 k-points): 4 s on one H100 GPU.", "r²SCAN single point with band energies (68 atoms, 3×3×3 k-mesh, bands at 4 k-points): 54 s on 4 vCPUs (Intel Xeon 6975P-C).", "Together these used 34 vCPU-minutes and 4 s of an H100."]}}